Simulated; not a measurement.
{"formula": "Ra3CaF8", "space_group": "I4/mmm", "property": "electric field gradients and quadrupole couplings", "method": {"name": "r²SCAN", "program": "dft", "known_error": "In our tests on 74 crystals, 83 quadrupole couplings of various elements lay typically 10% from the measured ones, and within 25% four times in five, though small ones can be far off."}, "notes": ["The gradients are for atoms at rest. Vzz is the tensor's principal value of largest size. A coupling is the size of eQVzz/h, for the isotope's tabulated quadrupole moment Q (Stone, IAEA, INDC(NDS)-0833, 2021). A site's number counts its element's sites in the structure's order.", "We haven't compared a gradient at Ra1 and Ra2 with measurement, so the known error doesn't cover it.", "The values leave out spin–orbit coupling.", "The remaining notes are on the crystal's structure and ground state.", "Nearly all the compounds of Ra from which the hull is built are copies of like elements' compounds, so a missing competing phase is likelier than usual.", "The gap of a halide in r²SCAN is typically 25 to 35% too narrow, by our tests.", "With spin–orbit coupling a gap in r²SCAN is usually too narrow, so it needn't be nearer the real one than the gap without."], "values": {"sites": {"Ra1": {"Vzz_1e21_V_per_m2": 27.3, "asymmetry": 0.0}, "Ra2": {"Vzz_1e21_V_per_m2": -12.1, "asymmetry": 0.0}, "Ca": {"Vzz_1e21_V_per_m2": 0.04, "asymmetry": 0.0, "Vzz_axis": "along c", "isotope": "43Ca", "quadrupole_coupling_size_MHz": 0.04, "highest_NQR_line_MHz": 0.009}, "F": {"Vzz_1e21_V_per_m2": 1.53, "asymmetry": 0.25}}}, "structure": {"cell": {"a": 6.169, "c": 12.247}, "sites": [["Ra", "2a", 0, 0, 0], ["Ra", "4d", 0, 0.5, 0.25], ["Ca", "2b", 0, 0, 0.5], ["F", "16m", 0.2302, 0.2302, 0.3838]], "relaxed_in": "r²SCAN", "starting_structure": "a guess, made by putting other elements into another crystal's structure, with its cell estimated from like compounds, by learned potentials and a fit to DFT's volumes"}, "ground_state": {"method": "r²SCAN", "program": "dft", "energy_above_hull_meV_per_atom": 54, "magnetic_order": "none"}, "run_times": {"this_property": ["r²SCAN single point with electric field gradients (12 atoms, 200 k-points): 20 s on 4 vCPUs (Intel Xeon)."]}}